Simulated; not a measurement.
{"formula": "Mn9Fe4O24", "space_group": "Cm", "property": "electric field gradients and quadrupole couplings", "method": {"name": "r²SCAN+U (U = 1.7 eV on Mn and 2.5 eV on Fe)", "program": "dft", "known_error": "In our tests on 74 crystals, none a known magnet or with a U, 83 quadrupole couplings lay typically 10% from the measured ones, but small ones can be far off, and in four salts with nearly degenerate d orbitals Fe's Mössbauer splittings were mostly 1.6 to 3 times too large."}, "notes": ["The gradients are for atoms at rest. Vzz is the tensor's principal value of largest size. A coupling is the size of eQVzz/h, for the isotope's tabulated quadrupole moment Q (Stone, IAEA, INDC(NDS)-0833, 2021). A site's number counts its element's sites in the structure's order.", "The gradients are those of the magnetic state, whose order, uneven filling of the orbitals or slight distortion can give a site a gradient or an asymmetry that the structure's symmetry forbids. Where it makes a site's atoms differ, the largest is given. An NQR line leaves out the hyperfine field of that order, which would split it.", "The remaining notes are on the crystal's structure and ground state.", "In our tests on oxides, the gap in r²SCAN with a U missed measured ones by 0.5 eV on average, and was about as often too wide as too narrow.", "r²SCAN+U can choose the wrong magnetic order, or give one to a crystal that really has none."], "caution": "Some of these results are doubtful; see the notes after them.", "structure": {"cell": {"a": 25.131, "b": 5.799, "c": 5.784, "beta": 102.94}, "sites": [["Mn", "2a", 0, 0, 0], ["Mn", "2a", 0.0004, 0, 0.499], ["Mn", "2a", 0.3325, 0, 0.8289], ["Mn", "2a", 0.6623, 0, 0.6606], ["Mn", "2a", 0.6628, 0, 0.1566], ["Mn", "4b", 0.0819, 0.2494, 0.3289], ["Mn", "4b", 0.4194, 0.2484, 0.6693], ["Fe", "2a", 0.3372, 0, 0.307], ["Fe", "2a", 0.7909, 0, 0.5388], ["Fe", "4b", 0.2477, 0.2376, 0.9923], ["O", "2a", 0.0776, 0, 0.1081], ["O", "2a", 0.0778, 0, 0.542], ["O", "2a", 0.2559, 0, 0.2296], ["O", "2a", 0.2573, 0, 0.7584], ["O", "2a", 0.412, 0, 0.8736], ["O", "2a", 0.417, 0, 0.4571], ["O", "2a", 0.5856, 0, 0.5505], ["O", "2a", 0.5861, 0, 0.1151], ["O", "2a", 0.743, 0, 0.7443], ["O", "2a", 0.7447, 0, 0.2322], ["O", "2a", 0.9234, 0, 0.4563], ["O", "2a", 0.9231, 0, 0.8905], ["O", "4b", 0.0043, 0.2166, 0.2539], ["O", "4b", 0.1587, 0.2829, 0.4045], ["O", "4b", 0.1669, 0.29, 0.9125], ["O", "4b", 0.3309, 0.2243, 0.0483], ["O", "4b", 0.3391, 0.2391, 0.5821], ["O", "4b", 0.4961, 0.2822, 0.7466]], "relaxed_in": "r²SCAN+U (U = 1.7 eV on Mn and 2.5 eV on Fe)", "starting_structure": "a calculated one from the Alexandria database"}, "values": {"sites": {"Mn1": {"Vzz_1e21_V_per_m2": -2.99, "asymmetry": 0.43, "Vzz_axis": "at 37° to its shortest bond (to O)", "isotope": "55Mn", "quadrupole_coupling_size_MHz": 23.9, "highest_NQR_line_MHz": 6.92}, "Mn2": {"Vzz_1e21_V_per_m2": -3.03, "asymmetry": 0.47, "Vzz_axis": "at 36° to its shortest bond (to O)", "isotope": "55Mn", "quadrupole_coupling_size_MHz": 24.2, "highest_NQR_line_MHz": 6.97}, "Mn3": {"Vzz_1e21_V_per_m2": -2.36, "asymmetry": 0.09, "Vzz_axis": "along a (towards a neighbouring O)", "isotope": "55Mn", "quadrupole_coupling_size_MHz": 18.8, "highest_NQR_line_MHz": 5.64}, "Mn4": {"Vzz_1e21_V_per_m2": -3.08, "asymmetry": 0.79, "Vzz_axis": "at 41° to its shortest bond (to O)", "isotope": "55Mn", "quadrupole_coupling_size_MHz": 24.6, "highest_NQR_line_MHz": 6.72}, "Mn5": {"Vzz_1e21_V_per_m2": 3.36, "asymmetry": 0.96, "Vzz_axis": "towards a neighbouring O", "isotope": "55Mn", "quadrupole_coupling_size_MHz": 26.8, "highest_NQR_line_MHz": 7.13}, "Mn6": {"Vzz_1e21_V_per_m2": -3.07, "asymmetry": 0.49, "Vzz_axis": "at 35° to its shortest bond (to O)", "isotope": "55Mn", "quadrupole_coupling_size_MHz": 24.5, "highest_NQR_line_MHz": 7.05}, "Mn7": {"Vzz_1e21_V_per_m2": -3.13, "asymmetry": 0.68, "Vzz_axis": "at 35° to its shortest bond (to O)", "isotope": "55Mn", "quadrupole_coupling_size_MHz": 25.0, "highest_NQR_line_MHz": 6.97}, "Fe1": {"Vzz_1e21_V_per_m2": -4.84, "asymmetry": 0.38}, "Fe2": {"Vzz_1e21_V_per_m2": -3.17, "asymmetry": 0.57}, "Fe3": {"Vzz_1e21_V_per_m2": 4.63, "asymmetry": 0.88}, "O1": {"Vzz_1e21_V_per_m2": -4.03, "asymmetry": 0.19, "isotope": "17O", "quadrupole_coupling_size_MHz": 2.5, "highest_NQR_line_MHz": 0.743}, "O2": {"Vzz_1e21_V_per_m2": -3.97, "asymmetry": 0.16, "isotope": "17O", "quadrupole_coupling_size_MHz": 2.46, "highest_NQR_line_MHz": 0.734}, "O3": {"Vzz_1e21_V_per_m2": -1.79, "asymmetry": 0.51, "isotope": "17O", "quadrupole_coupling_size_MHz": 1.11, "highest_NQR_line_MHz": 0.317}, "O4": {"Vzz_1e21_V_per_m2": 5.33, "asymmetry": 0.15, "isotope": "17O", "quadrupole_coupling_size_MHz": 3.3, "highest_NQR_line_MHz": 0.985}, "O5": {"Vzz_1e21_V_per_m2": -4.74, "asymmetry": 0.32, "isotope": "17O", "quadrupole_coupling_size_MHz": 2.93, "highest_NQR_line_MHz": 0.863}, "O6": {"Vzz_1e21_V_per_m2": -5.44, "asymmetry": 0.61, "isotope": "17O", "quadrupole_coupling_size_MHz": 3.37, "highest_NQR_line_MHz": 0.95}, "O7": {"Vzz_1e21_V_per_m2": -4.35, "asymmetry": 0.2, "isotope": "17O", "quadrupole_coupling_size_MHz": 2.69, "highest_NQR_line_MHz": 0.802}, "O8": {"Vzz_1e21_V_per_m2": -4.47, "asymmetry": 0.3, "isotope": "17O", "quadrupole_coupling_size_MHz": 2.77, "highest_NQR_line_MHz": 0.817}, "O9": {"Vzz_1e21_V_per_m2": 4.0, "asymmetry": 0.47, "isotope": "17O", "quadrupole_coupling_size_MHz": 2.48, "highest_NQR_line_MHz": 0.714}, "O10": {"Vzz_1e21_V_per_m2": 4.05, "asymmetry": 0.53, "isotope": "17O", "quadrupole_coupling_size_MHz": 2.51, "highest_NQR_line_MHz": 0.716}, "O11": {"Vzz_1e21_V_per_m2": -3.74, "asymmetry": 0.15, "isotope": "17O", "quadrupole_coupling_size_MHz": 2.31, "highest_NQR_line_MHz": 0.691}, "O12": {"Vzz_1e21_V_per_m2": -3.94, "asymmetry": 0.01, "isotope": "17O", "quadrupole_coupling_size_MHz": 2.44, "highest_NQR_line_MHz": 0.732}, "O13": {"Vzz_1e21_V_per_m2": -3.97, "asymmetry": 0.2, "isotope": "17O", "quadrupole_coupling_size_MHz": 2.46, "highest_NQR_line_MHz": 0.732}, "O14": {"Vzz_1e21_V_per_m2": -3.81, "asymmetry": 0.04, "isotope": "17O", "quadrupole_coupling_size_MHz": 2.36, "highest_NQR_line_MHz": 0.708}, "O15": {"Vzz_1e21_V_per_m2": -5.22, "asymmetry": 0.59, "isotope": "17O", "quadrupole_coupling_size_MHz": 3.23, "highest_NQR_line_MHz": 0.916}, "O16": {"Vzz_1e21_V_per_m2": 6.43, "asymmetry": 0.38, "isotope": "17O", "quadrupole_coupling_size_MHz": 3.98, "highest_NQR_line_MHz": 1.16}, "O17": {"Vzz_1e21_V_per_m2": 3.26, "asymmetry": 0.95, "isotope": "17O", "quadrupole_coupling_size_MHz": 2.02, "highest_NQR_line_MHz": 0.539}, "O18": {"Vzz_1e21_V_per_m2": -4.31, "asymmetry": 0.22, "isotope": "17O", "quadrupole_coupling_size_MHz": 2.67, "highest_NQR_line_MHz": 0.793}}}, "ground_state": {"method": "r²SCAN+U", "program": "dft", "energy_above_hull_meV_per_atom": 99, "magnetic_order": "ferrimagnetic"}, "notes_on_the_results": {"notes": ["By Löwdin's projections, Mn4's d orbitals hold 4.97 electrons, and dxy + dx²−y² − (dxz + dyz)/2 − dz² is −0.01, with z along the axis of Vzz; Mn5's d orbitals hold 4.97 electrons, and dxy + dx²−y² − (dxz + dyz)/2 − dz² is +0.03, with z along the axis of Vzz; Mn7's d orbitals hold 4.97 electrons, and dxy + dx²−y² − (dxz + dyz)/2 − dz² is −0.01, with z along the axis of Vzz. These counts move charge from anions to cations, so they compare only between sites with like neighbours, and to about 0.03 electron. A positive imbalance makes Vzz more positive, but uneven p orbitals, which aren't counted, often outweigh it.", "Where the asymmetry is near 1, Vzz's sign and axis say little."]}, "run_times": {"this_property": ["r²SCAN+U single point with electric field gradients (37 atoms, 100 k-points, spin-polarised): 3.0 min on 16 vCPUs (Intel Xeon).", "r²SCAN+U single point (37 atoms, 100 k-points, spin-polarised): 4.8 min on 16 vCPUs (Intel Xeon).", "Together these used 2.1 vCPU-hours."]}}